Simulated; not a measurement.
{"property": "how strain changes a point defect's energies", "host": "L1₂ Al3Sc", "formula": "Al3Sc", "defect": "a vacancy of Al", "symbol": "v_Al", "method": "Plane-wave PAW DFT, in a supercell of 108 sites with 6×6×6 k-points, Methfessel–Paxton smearing of 0.2 eV and the defect's own symmetry, at 0 K and without vibrations, dispersion or spin–orbit coupling. It started on that site and was rattled and relaxed, and no other site was searched. PBEsol relaxed the atoms to 0.005 eV/Å without strain, and to 0.01 at each strain of the series. r²SCAN and RPBE each moved the atoms again, without strain. Each method has its own lattice and elastic constants, and its cutoff's middle is 390 eV in PBEsol, 450 eV in r²SCAN and 390 eV in RPBE. Each relaxed cell was searched for lower electronic states of that symmetry. A strained one starts from the unstrained structure and magnetic order, so another form may come lower under strain. Dipoles come from the stress less the perfect supercell's, averaged over the defect's own symmetry.", "known_error": "On about 4×4×4 k-points the main method (PBEsol, or RPBE in Fe, Co and Ni) missed 63 measured volumes of solutes and vacancies in elemental metals by just over 25% of their mean size on average, with every clear sign right, which narrowly fails a mark that was set beforehand. It was worst in iron and for both vacancies that were checked, whose contractions came out about twice the measured ones. No compound was checked. The series' departures from straight lines depend on the k-mesh, and are unsure.", "definitions": "Strain and stress are positive in tension. The conventional cell's a lies along x and its b in the plane of x and y, and tensors are listed as xx, yy, zz, yz, xz and xy. The elastic dipole is minus the formation energy's slope in the strain, with the atoms' chemical potentials fixed. The relaxation volume is that energy's slope in the pressure, where 1 Å³ is 6.24 meV/GPa. It's the crystal's change of volume at a fixed number of sites. An atom's listed neighbours are only its nearest, and may leave out bonds that are over about a tenth longer. So these volumes and the series leave out the new site that a vacancy's atom may take elsewhere, which its formation volume and enthalpy would include. Under biaxial strain the crystal is a film on the named plane with a free face, and under uniaxial stress a bar along the named direction with free sides, both by linear elasticity. Slopes are for the printed orientation under each equivalent plane or direction. The series takes at each sign the one that lowers the energy most, as if the defect could turn.", "notes": [], "host_crystal": {"space_group": "Pm-3m", "a_b_c_Å": {"PBEsol": [4.071, 4.071, 4.071], "r²SCAN": [4.086, 4.086, 4.086], "RPBE": [4.138, 4.138, 4.138]}, "volume_per_atom_Å3": {"PBEsol": 16.87, "r²SCAN": 17.06, "RPBE": 17.71}, "bulk_modulus_GPa": {"PBEsol": 92, "r²SCAN": 94, "RPBE": 83}, "elastic_constants_in_PBEsol_GPa": {"C11": 192, "C12": 42, "C44": 78}}, "structure_in_PBEsol": {"point_group_within_0.04_Å": "4/mmm", "in_words": "A site of Al, which in the perfect crystal has 12 neighbours at a mean 2.88 Å, is empty, with 8 Al at 2.83 Å and 4 Sc at 2.90 Å from its middle.", "nearest_atoms_Å": ["Al 2.01 -2.00 0.00", "Al 2.01 0.00 -2.00", "Al 2.01 0.00 2.00", "Al -2.01 -2.00 0.00", "Al -2.01 0.00 -2.00", "Al 2.01 2.00 0.00", "Al -2.01 0.00 2.00", "Al -2.01 2.00 0.00", "Sc 0.00 -2.05 -2.05", "Sc 0.00 -2.05 2.05", "Sc 0.00 2.05 -2.05", "Sc 0.00 2.05 2.05"]}, "elastic_dipole_eV": {"PBEsol": [-0.1, -1.2, -1.2, 0.0, 0.0, 0.0], "r²SCAN": [0.8, -1.1, -1.1, 0.0, 0.0, 0.0], "RPBE": [0.5, -1.2, -1.2, 0.0, 0.0, 0.0]}, "relaxation_volume_Å3": {"PBEsol": -1.4, "r²SCAN": -0.7, "RPBE": -1.3}, "slopes_of_the_formation_energy": {"meV_per_%_of_biaxial_strain": {"(0 0 1), (0 1 0)": {"PBEsol": 8, "r²SCAN": -2, "RPBE": 2}, "(1 0 0)": {"PBEsol": 23, "r²SCAN": 24, "RPBE": 26}}, "meV_per_%_of_strain_under_uniaxial_stress": {"[1 0 0]": {"PBEsol": -3, "r²SCAN": -12, "RPBE": -9}, "[0 1 0], [0 0 1]": {"PBEsol": 10, "r²SCAN": 10, "RPBE": 11}}}, "agreement_of_the_methods": "Each of the defect's volumes and slopes has 3 methods. Of the 4 that aren't close to zero, they agree on every sign, and their range is a median 30% of the largest size.", "series_in_PBEsol": {"hydrostatic_pressure": {"volume_change_%": [-1.5, 0.0, 1.5], "pressure_GPa": [1.42, 0.0, -1.33], "defect": {"change_in_formation_energy_meV": [-14, 0, 10], "mean_distance_from_an_empty_site_of_Al_to_its_neighbours_Å": [2.839, 2.855, 2.872]}}, "biaxial_strain_on_(0 0 1)_unless_another_is_named": {"strain_%": [-2.0, -1.0, 0.0, 1.0, 2.0], "stress_GPa": [-4.75, -2.26, 0.0, 2.05, 3.88], "volume_change_per_unit_strain": 1.56, "defect": {"plane": ["(1 0 0)", "(1 0 0)", null, "(0 0 1)", "(0 0 1)"], "change_in_formation_energy_meV": [-77, -31, 0, 2, -5], "mean_distance_from_an_empty_site_of_Al_to_its_neighbours_Å": [2.824, 2.839, 2.855, 2.873, 2.888]}}, "uniaxial_stress_along_[1 0 0]_unless_another_is_named": {"strain_%": [-1.0, 0.0, 1.0], "stress_GPa": [-1.79, 0.0, 1.74], "volume_change_per_unit_strain": 0.64, "defect": {"direction": ["[0 1 0]", null, "[1 0 0]"], "change_in_formation_energy_meV": [-13, 0, -7], "mean_distance_from_an_empty_site_of_Al_to_its_neighbours_Å": [2.848, 2.855, 2.863]}}}, "run_times": ["PBEsol relaxation, in the DFT code (107 atoms): 12 s on 32 vCPUs (AMD EPYC).", "PBEsol relaxation and search for lower states of the perfect supercell, in the DFT code (108 atoms): 32 s on 32 vCPUs (AMD EPYC).", "PBEsol relaxation and search for lower states, in the DFT code (107 atoms): 120 s on 32 vCPUs (AMD EPYC).", "PBEsol relaxations and searches for lower states under strain of the perfect supercell, in the DFT code, 5 runs (108 atoms): 64 to 221 s each on 32 vCPUs (AMD EPYC).", "PBEsol relaxations and searches for lower states under strain, in the DFT code, 3 runs (107 atoms): 182 to 397 s each on 32 vCPUs (AMD EPYC).", "r²SCAN relaxation and search for lower states of the perfect supercell, in the DFT code (108 atoms): 53 s on 32 vCPUs (AMD EPYC).", "r²SCAN relaxation and search for lower states, in the DFT code (107 atoms): 167 s on 32 vCPUs (AMD EPYC).", "RPBE relaxation and search for lower states of the perfect supercell, in the DFT code (108 atoms): 46 s on 32 vCPUs (AMD EPYC).", "RPBE relaxation and search for lower states, in the DFT code (107 atoms): 91 s on 32 vCPUs (AMD EPYC)."]}